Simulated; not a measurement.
{"formula": "BaZnSb2", "space_group": "I4/mmm", "property": "electric field gradients and quadrupole couplings", "method": {"name": "r²SCAN+rVV10", "program": "dft", "known_error": "In our tests on 74 crystals, 83 quadrupole couplings of various elements lay typically 10% from the measured ones, and within 25% four times in five, though small ones can be far off."}, "notes": ["The gradients are for atoms at rest. Vzz is the tensor's principal value of largest size. A coupling is the size of eQVzz/h, for the isotope's tabulated quadrupole moment Q (Stone, IAEA, INDC(NDS)-0833, 2021). A site's number counts its element's sites in the structure's order.", "Spin–orbit coupling is left out, which can move the gradients at and beside Sb. In our tests it moved some heavy elements' by next to nothing, and Bi's in Bi₂Se₃ by over half."], "caution": "Some of these results are doubtful; see the notes after them.", "structure": {"cell": {"a": 4.446, "c": 24.06}, "sites": [["Ba", "4e", 0, 0, 0.1164], ["Zn", "4d", 0, 0.5, 0.25], ["Sb", "4c", 0, 0.5, 0], ["Sb", "4e", 0, 0, 0.3168]], "relaxed_in": "r²SCAN+rVV10", "starting_structure": "a calculated one from the Materials Project"}, "values": {"sites": {"Ba": {"Vzz_1e21_V_per_m2": null}, "Zn": {"Vzz_1e21_V_per_m2": -1.33, "asymmetry": 0.0, "isotope": "67Zn", "quadrupole_coupling_size_MHz": 3.91, "highest_NQR_line_MHz": 1.17}, "Sb1": {"Vzz_1e21_V_per_m2": -50.9, "asymmetry": 0.18, "Vzz_axis": "along c", "isotope": "121Sb", "quadrupole_coupling_size_MHz": 669, "highest_NQR_line_MHz": 199}, "Sb2": {"Vzz_1e21_V_per_m2": -1.76, "asymmetry": 0.0, "Vzz_axis": "along c", "isotope": "121Sb", "quadrupole_coupling_size_MHz": 23.1, "highest_NQR_line_MHz": 6.92}}}, "ground_state": {"method": "r²SCAN+rVV10", "program": "dft", "energy_above_hull_meV_per_atom": 7, "magnetic_order": "none"}, "notes_on_the_results": {"notes": ["In 10²¹ V/m², Vzz comes out as +0.13 (asymmetry 0.00) at Ba. That isn't given as a value, since it changes much with the k-points.", "By Löwdin's projections, Sb1's p orbital along the axis of Vzz holds 1.47 electrons, and the two across it 0.96 each on average; Sb2's p orbital along the axis of Vzz holds 1.46 electrons, and the two across it 1.42 each on average. These counts move charge from anions to cations, so they compare only between sites with like neighbours, and to about 0.03 electron. In our tests such counts followed large changes of a gradient, but not always those of about 10%.", "At Zn, a coarser mesh of k-points may change the gradient by up to a quarter, or by 0.04 × 10²¹ V/m² where it is small.", "The remaining notes are on the crystal's structure and ground state.", "The crystal lies 7 meV per atom above another structure of this formula, one built by analogy in space group Pnma.", "Spin–orbit coupling takes the ground state's density of states at the Fermi level from 0.13 to 0.16 per eV per atom."]}, "run_times": {"this_property": ["r²SCAN+rVV10 single point with electric field gradients, 2 runs (8 atoms): 11 s (800 k-points) and 16 s (1,944 k-points) on 16 vCPUs (AMD EPYC).", "r²SCAN+rVV10 single point (8 atoms, 400 k-points): 28 s on 4 vCPUs (AMD EPYC).", "Together these used 9.1 vCPU-minutes."]}}